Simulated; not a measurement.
{"title": "Co-reactant's ligand exchange, on α-cristobalite SiO₂(101) with 4.9 single silanols per nm²: first W(NtBu)₂(NMe₂)₂ binds at O–H and loses NMe₂ as HNMe₂; and in this step N₂H₄ replaces the grafted group's NMe₂ with NHNH₂, releasing HNMe₂", "sort": "co-reactant's ligand exchange", "process": "Steps of this sort occur in a co-reactant's half-cycle of atomic layer deposition. These molecules and this surface are one of many combinations that were calculated for comparison, and need not be a working process.", "equation": "O–W(NtBu)₂(NMe₂)* + N₂H₄ → O–W(NtBu)₂(NHNH₂)* + HNMe₂", "notation": "A star marks what is bound to the surface. The atoms before a grafted atom count the surface's hydrogens that its ligands have taken, and it may be bonded to more. NtBu is tert-butylimido and NMe₂ is dimethylamido.", "surface": "α-cristobalite SiO₂(101) with 4.9 single silanols per nm², carrying the product of O–H* + W(NtBu)₂(NMe₂)₂ → O–W(NtBu)₂(NMe₂)* + HNMe₂. Its W atom is bonded to one O of the face's own", "molecules": ["W(NtBu)₂(NMe₂)₂, bis(tert-butylimido)bis(dimethylamido)tungsten (BTBMW)", "N₂H₄, hydrazine", "HNMe₂, dimethylamine"], "series": [{"series": "on several surfaces: first W(NtBu)₂(NMe₂)₂ binds at X–H and loses NMe₂ as HNMe₂; and in this step N₂H₄ replaces the grafted group's NMe₂ with NHNH₂, releasing HNMe₂", "what_changes": "the surface", "here": "α-cristobalite SiO₂(101) with 4.9 single silanols per nm²"}, {"series": "on α-cristobalite SiO₂(101) with 4.9 single silanols per nm²: first W(NtBu)₂(NMe₂)₂ binds at O–H and loses NMe₂ as HNMe₂; and in this step HY replaces the grafted group's NMe₂ with Y, releasing HNMe₂", "what_changes": "the molecule HY", "here": "N₂H₄"}], "method": {"slab": "The slab was cut from the bulk crystal, with two sheets of tetrahedra. Its lowest layers are held at the bulk's places, and their cut bonds are capped with H. Its top was annealed with the learned potential PET-MAD-S 1.6, and r²SCAN+rVV10 then chose among several forms. The cell has r²SCAN+rVV10's own lattice constants. For this record DFT relaxed all but the 40 held atoms of the slab's 149 (WSi₃₂C₁₀H₃₉N₃O₆₄), in a periodic cell of 12.86 by 12.86 Å at 99° (1.63 nm²) that is 27.5 Å high. Any DFT that went into making the slab beforehand, as for its lattice constants, was done in our DFT code, another plane-wave PAW code.", "dft": "Plane-wave PAW DFT in VASP 6.6.1, with a cutoff of 500 eV, the Γ point alone, Gaussian smearing of 0.01 eV and a dipole correction. Each gas is one molecule in a box, at the same cutoff. The PAW datasets are VASP's C_GW_new, H_GW, N_GW_new, O_GW_new, Si and W_sv_GW, whose projectors are applied in real space on slabs. Structures were converged on r²SCAN+rVV10's own forces, to 0.03 eV/Å unless a doubt says otherwise, by our optimiser, in which a learned potential only chooses the next point. Each energy is then a single point from a fresh start, with its total moment held at a whole number. Where a closed shell on a slab had orbitals that polarise easily, or a narrow gap, a start with opposed moments was tried too, and a triplet if that won, if the gap was narrow or, in r²SCAN+rVV10, if one atom had filled and empty levels close together. A molecule with a small gap was tried at other total moments. Other methods began from r²SCAN+rVV10's moments, and on a slab kept an open shell's total. The lowest state is given, and that search can miss a lower one. The values in HSE06-D3(BJ), rev-vdW-DF2 and RPBE are such single points on r²SCAN+rVV10's structures, and not those methods' own minima or saddles. RPBE has no dispersion term, so can put a state that dispersion binds, as it does a large adsorbed molecule, far too high. Short launches in RPBE start each run, seed its spins, and print the charges of r²SCAN+rVV10's orbitals, which they then hold still. Their energies and forces, of which VASP can warn, aren't used.", "search": "Paths were searched with the potential PET-MAD (PET-MAD-S 1.6, learned from r²SCAN without spin), with D3(BJ) added. From 3 choices of reacting atoms it relaxed 224 poses with the bonds half made, tried to climb from 32 of them to saddles, and drove the bonds from 20 other starts, and found 37 paths, repeats included. The choices were of these sorts: at the grafted W, with the molecule's hydrogen going straight to the NMe₂; at the grafted W, with the molecule's proton passed on by an OH bonded to one Si. A second learned potential made 165 further searches for saddles and relaxed 200 poses of the adsorbed gas. The path that is given began as the second potential's proposal. 5 of the lowest paths were then tried in DFT. The record gives one that runs downhill from the gas if there is one, and otherwise the lowest, preferring those without side reactions. Each saddle has a negative curvature in DFT, and was followed down on both sides. A lower path, or another reaction altogether, may exist. Any barrier between the gas and the path's start wasn't searched for in DFT.", "zero_point_terms": "They are harmonic, from the vibrations of 19 atoms at and around the reacting bonds, with all the others held. Each is for r²SCAN+rVV10's own states, and needn't suit a method whose value is between others. DFT's are from central differences of 0.03 Å, which soften the turning of an X–H, so that a free H₂'s or HF's reads up to about 200i cm⁻¹. "}, "known_errors": ["This sort of step missed our check against measurements. Against 4 measured apparent activation energies, of silanes with silica's OH and of water with Al–CH₃, with zero-point terms added, r²SCAN+rVV10 was off by 0.27 eV on average (31% of their mean size), and too low in 2. On the same structures the error was 0.26 eV (30%) in HSE06-D3(BJ), 0.28 eV (33%) in rev-vdW-DF2, 0.48 eV (56%) in RPBE. Of 5 differences over 0.3 eV between those cases, r²SCAN+rVV10 had the right sign in 3, and was off by 0.45 eV (55%) on average. One reference was measured in supercritical CO₂, and one is our slope through two measured rates. No barrier of a metal precursor, or on a nitride, was checked. As a rough test of energies, one molecule's ligand exchanges in r²SCAN+rVV10 released this share of a whole cycle's measured heat, which includes the film's condensation: 72% for Al₂O₃. These checks, and any counts of repeated searches, are from calculations in our DFT code, another code. On our DFT code's structures for 81 cases, VASP's barriers and energies differed from that code's by a mean 0.016 eV in r²SCAN+rVV10 (1.4% of their mean size), by 0.009 eV or less in HSE06-D3(BJ) and RPBE (under 1%), and by 0.031 eV in rev-vdW-DF2 (3%). In the 38 quickest of 64 cases that were repeated whole, r²SCAN+rVV10's values differed by a median 0.013 eV (1%). But three of those searches ended with another path or site, and had values up to fourfold, or 1.5 eV, apart.", "In 97 random steps of this kind, searched with one potential, a second search with twice the tries found a path more than 0.1 eV lower, or one with no barrier, in 16, where barriers averaged 0.9 eV. Three slower ones hadn't ended, and neither search can find a mechanism that wasn't among its routes.", "In our DFT code, a finer k-mesh moved barriers and reaction energies by under 0.01 eV on average (under 1%), and by 0.17 eV at most.", "Energies are electronic ones, extrapolated to no smearing, with no zero-point, thermal or entropy terms and no spin–orbit coupling. They hold for this slab and coverage, and the slab's size wasn't varied for this case."], "doubts": ["Some of these results are doubtful; see the notes after them."], "reacting_bonds": {"site_and_mechanism": "at the grafted W, with the molecule's hydrogen going straight to the NMe₂", "bonds_to_form": ["H152–N142", "W112–N150"], "bonds_to_break": ["N150–H152"], "bonds_free_to_break_or_stay": ["W112–N142"]}, "outcome": "One saddle was found on the path.", "values": [{"quantity": "barrier", "definition": "The energy of the saddle less that of the adsorbed complex. The path itself starts 0.52 eV above the latter, and no barrier between those two was calculated.", "eV": null}, {"quantity": "saddle's energy from the gas", "definition": "The energy of the saddle less that of the reactants apart. It's negative where the saddle lies below the gas's level.", "eV": null}, {"quantity": "reverse barrier", "definition": "The energy of the saddle less that of the path's end.", "eV": null}, {"quantity": "adsorption energy", "definition": "The energy of the adsorbed complex less that of the reactants apart. It's negative where the gas binds, before it reacts. Only places near the reacting sites were searched.", "eV": {"r²SCAN+rVV10": -0.84, "HSE06-D3(BJ)": -0.8, "rev-vdW-DF2": -0.77, "RPBE": -0.16}, "agreement": "The slab's 3 methods with dispersion agree on the sign, and span 0.07 eV, or 8% of r²SCAN+rVV10's value. RPBE, without dispersion, has the same sign as r²SCAN+rVV10.", "zero_point_term_to_add_eV": {"r²SCAN+rVV10": 0.1}}, {"quantity": "reaction energy", "definition": "The energy of the products apart less that of the reactants apart. It's negative where the step releases energy. The surface after was relaxed from this path's end, and may not be in its lowest form.", "eV": {"r²SCAN+rVV10": 0.12, "HSE06-D3(BJ)": 0.13, "rev-vdW-DF2": 0.14, "RPBE": -0.12}, "agreement": "The slab's 3 methods with dispersion agree on the sign, and span 0.02 eV, or 17% of r²SCAN+rVV10's value. RPBE, without dispersion, has the opposite sign to r²SCAN+rVV10.", "zero_point_term_to_add_eV": {"r²SCAN+rVV10": 0.0}}, {"quantity": "reaction energy to the lowest product found", "definition": "The same equation's energy, to the lowest product of a separate search over sites and conformers, which a learned potential proposed and DFT relaxed. No path to that product was calculated. This case's series take this value. Its route or site, before it relaxed: at the grafted W, with the molecule's proton passed on by an OH bonded to one Si. In it O100 is bonded to H152 and Si76; W112 is bonded to N117, N131, O98 and N150; N150 is bonded to H153, N151 and W112; H152 is bonded to O100.", "eV": {"r²SCAN+rVV10": -0.13, "HSE06-D3(BJ)": -0.12, "rev-vdW-DF2": -0.14, "RPBE": -0.29}, "agreement": "The slab's 3 methods with dispersion agree on the sign, and span 0.02 eV, or 15% of r²SCAN+rVV10's value. RPBE, without dispersion, has the same sign as r²SCAN+rVV10."}, {"quantity": "reaction energy before anything leaves", "definition": "The energy of the path's end less that of the reactants apart.", "eV": {"r²SCAN+rVV10": -0.62, "HSE06-D3(BJ)": -0.45, "rev-vdW-DF2": -0.49, "RPBE": 0.55}, "agreement": "The slab's 3 methods with dispersion agree on the sign, and span 0.17 eV, or 27% of r²SCAN+rVV10's value. RPBE, without dispersion, has the opposite sign to r²SCAN+rVV10.", "zero_point_term_to_add_eV": {"r²SCAN+rVV10": 0.12}}, {"quantity": "desorption energy of what leaves", "definition": "The energy of the products apart less that of the path's end. It includes the surface's relaxation afterwards, and no barrier to it was searched for.", "eV": {"r²SCAN+rVV10": 0.74, "HSE06-D3(BJ)": 0.59, "rev-vdW-DF2": 0.62, "RPBE": -0.67}, "agreement": "The slab's 3 methods with dispersion agree on the sign, and span 0.15 eV, or 20% of r²SCAN+rVV10's value. RPBE, without dispersion, has the opposite sign to r²SCAN+rVV10.", "zero_point_term_to_add_eV": {"r²SCAN+rVV10": -0.12}}], "notes": ["No rate is given, since the barrier or the vibrations that were calculated don't support one.", "HSE06-D3(BJ)'s exact exchange is on VASP's coarser grid (PRECFOCK = Fast). "], "states": {"about": "All of these are r²SCAN+rVV10's, unless a key names another method. An atom's number is its place in the cell, and a bonded neighbour is any atom within about 1.3 times the sum of the covalent radii, which at a saddle can be a mere contact. Energies count from the surface before the step, with any arriving gas far away. An imaginary wavenumber is from DFT's curvature along a direction that the optimiser's model gave, so its size is roughly a lower limit. Stiff vibrations are the harmonic ones above 1300 cm⁻¹, of the atoms around the reacting bonds alone. A slab's gap and edges are those of the whole thin slab at its k-points, surface states and underside included, so they aren't the material's own. Where a molecule has no bound empty level, its LUMO is a state of its box. The dipole is the whole cell's, and is positive where its positive end is on top. Bader's charges are from VASP's smooth valence density, in basins that critic2 found, and in tests lay up to 0.23 e from those of our DFT code (about 6% of Si's, and 10% of H's). ", "in_order": [{"state": "the surface before the step", "is": "a minimum", "lengths_Å": {"W112–N142": 1.94}, "bonded_neighbours_Å": {"W112": "N117 1.75, N131 1.79, N142 1.94, O98 1.91", "N142": "C143 1.45, C141 1.46, W112 1.94"}, "bader_charges_e": {"W112": 2.5, "N142": -1.24}, "gap_eV": {"r²SCAN+rVV10": 4.19, "HSE06-D3(BJ)": 5.08}, "band_edges_from_the_vacuum_eV": {"r²SCAN+rVV10": {"highest_filled": -5.58, "lowest_empty": -1.39}, "HSE06-D3(BJ)": {"highest_filled": -6.15, "lowest_empty": -1.07}}, "dipole_e_Å": 0.42}, {"state": "the arriving gas", "is": "a molecule of N₂H₄", "lengths_Å": {"N150–H152": 1.02}, "stiff_vibrations_per_cm": [1328, 1666, 1680, 3418, 3430, 3524, 3530], "bonded_neighbours_Å": {"N150": "H153 1.01, H152 1.02, N151 1.43", "H152": "N150 1.02"}, "bader_charges_e": {"N150": -0.81, "H152": 0.4}, "homo_lumo_gap_eV": {"r²SCAN+rVV10": 5.76, "HSE06-D3(BJ)": 6.31}}, {"state": "the adsorbed complex", "is": "a minimum off the path, the lowest that was found with the gas whole, which may lie at another site", "energy_eV": -0.84, "lengths_Å": {"N150–H152": 1.02, "N150–H104": 1.71, "N151–H111": 1.72}, "bonded_neighbours_Å": {"H104": "O100 1.00", "H111": "O108 1.00", "N150": "H153 1.01, H152 1.02, N151 1.44", "N151": "H154 1.02, H155 1.02, N150 1.44", "H152": "N150 1.02"}, "bader_charges_e": {"H104": 0.7, "H111": 0.68, "N150": -0.81, "N151": -0.82, "H152": 0.44, "sum over the atoms from the gas": 0.1}, "gap_eV": {"r²SCAN+rVV10": 4.31, "HSE06-D3(BJ)": 5.11}, "dipole_e_Å": 0.81}, {"state": "the path's start", "is": "a minimum", "energy_eV": -0.32, "lengths_Å": {"H152–N142": 2.52, "W112–N150": 2.34, "N150–H152": 1.02, "W112–N142": 1.98}}, {"state": "the saddle", "is": "a saddle", "lengths_Å": {"H152–N142": 1.33, "W112–N150": 2.2, "N150–H152": 1.26, "W112–N142": 2.19}, "angles_deg": {"N150–H152–N142": 134, "W112–N142–H152": 78, "H152–N150–W112": 79, "N142–W112–N150": 66}, "imaginary_wavenumber_per_cm": 1167, "bonded_neighbours_Å": {"W112": "N117 1.74, N131 1.81, N142 2.19, N150 2.20, O98 1.94", "N142": "H152 1.33, C143 1.46, C141 1.46, W112 2.19", "N150": "H153 1.02, H152 1.26, N151 1.45, W112 2.20", "H152": "N150 1.26, N142 1.33"}, "bader_charges_e": {"W112": 2.53, "N142": -1.24, "H152": 0.5}, "gap_eV": {"r²SCAN+rVV10": 3.23, "HSE06-D3(BJ)": 4.28}, "dipole_e_Å": 0.67}, {"state": "the path's end", "is": "a minimum", "energy_eV": -0.62, "lengths_Å": {"H152–N142": 1.02, "W112–N150": 2.0, "N150–H152": 2.54, "W112–N142": 2.37}, "bonded_neighbours_Å": {"W112": "N117 1.75, N131 1.81, N150 2.00, N142 2.37, O98 1.96", "N142": "H152 1.02, C143 1.47, C141 1.48, W112 2.37", "N150": "H153 1.01, N151 1.42, W112 2.00", "H152": "N142 1.02"}, "bader_charges_e": {"W112": 2.54, "N142": -1.19, "H152": 0.43}, "gap_eV": {"r²SCAN+rVV10": 3.58, "HSE06-D3(BJ)": 4.54}, "dipole_e_Å": 0.54}, {"state": "the surface after the step", "is": "a minimum", "lengths_Å": {"W112–N150": 1.94}, "stiff_vibrations_per_cm": [1363, 1657, 3413, 3494, 3516], "bonded_neighbours_Å": {"W112": "N117 1.75, N131 1.79, N150 1.94, O98 1.90", "N150": "H153 1.01, N151 1.43, W112 1.94"}, "bader_charges_e": {"W112": 2.51}, "gap_eV": {"r²SCAN+rVV10": 3.96, "HSE06-D3(BJ)": 4.93}, "band_edges_from_the_vacuum_eV": {"r²SCAN+rVV10": {"highest_filled": -5.76, "lowest_empty": -1.79}, "HSE06-D3(BJ)": {"highest_filled": -6.41, "lowest_empty": -1.48}}, "dipole_e_Å": 0.47}, {"state": "the leaving gas", "is": "a molecule of C₂H₇N", "lengths_Å": {"H152–N142": 1.01}, "bonded_neighbours_Å": {"N142": "H152 1.01, C143 1.45, C141 1.45", "H152": "N142 1.01"}, "bader_charges_e": {"N142": -1.14, "H152": 0.39}, "homo_lumo_gap_eV": {"r²SCAN+rVV10": 5.13, "HSE06-D3(BJ)": 5.61}}]}, "structures": {"about": "Positions in Å of the reacting groups and the atoms that hold them, with the vacuum along +z. The slab is periodic in its plane, so two bonded atoms may be printed a cell apart. The minima and saddles are r²SCAN+rVV10's.", "the path's start": "O98 1.41 11.23 13.92; W112 1.43 11.62 15.82; N117 2.12 10.12 16.44; N131 2.48 13.09 15.90; C141 -1.38 10.69 15.68; N142 -0.54 11.86 15.89; C143 -1.29 12.97 16.45; H144 -0.83 9.90 15.15; H145 -2.25 10.94 15.06; H146 -1.75 10.27 16.63; H147 -1.66 12.74 17.47; H148 -2.16 13.20 15.84; H149 -0.67 13.87 16.50; N150 1.01 12.04 18.09; N151 2.07 11.74 19.00; H152 0.18 11.48 18.27; H153 0.76 13.02 18.21; H154 2.59 10.97 18.56; H155 1.68 11.39 19.88", "the saddle": "O98 1.32 11.19 13.95; W112 1.61 11.45 15.84; N117 2.41 10.04 16.50; N131 2.64 12.93 15.87; C141 -0.89 9.61 15.68; N142 -0.51 10.97 16.07; C143 -1.43 11.97 15.53; H144 -0.28 8.89 16.23; H145 -0.74 9.44 14.60; H146 -1.95 9.43 15.89; H147 -2.47 11.72 15.77; H148 -1.34 12.06 14.45; H149 -1.21 12.95 15.97; N150 0.75 12.03 17.78; N151 1.50 11.81 19.00; H152 -0.18 11.34 17.30; H153 0.55 13.03 17.76; H154 2.05 10.98 18.84; H155 0.82 11.56 19.72", "the path's end": "O98 1.24 11.23 13.90; W112 1.62 11.46 15.81; N117 2.47 10.09 16.50; N131 2.67 12.94 15.77; C141 -0.44 8.96 15.15; N142 -0.41 10.24 15.88; C143 -1.59 11.07 15.57; H144 0.47 8.40 15.36; H145 -0.50 9.15 14.08; H146 -1.32 8.37 15.43; H147 -2.51 10.49 15.61; H148 -1.47 11.47 14.56; H149 -1.63 11.92 16.25; N150 0.63 12.26 17.35; N151 -0.04 11.66 18.46; H152 -0.46 10.02 16.87; H153 0.90 13.19 17.63; H154 0.42 10.79 18.71; H155 -1.01 11.47 18.24"}, "notes_on_the_results": {"doubts": ["The path's start lies 0.52 eV above the adsorbed complex. No path up to it was converged, so a higher saddle may lie there. Or a much easier way may start from that complex.", "Another proposed path, which might be lower, came to nothing in DFT. Its hardest step came after the ligand was freed."]}, "run_times": ["search for the lowest product with the learned potential PET-MAD and D3(BJ), 2 runs (155 to 159 atoms): 906 to 1,139 s each on 16 vCPUs (AMD EPYC).", "first guesses at the step's saddles with the learned potential PET-MAD and D3(BJ), 2 runs (155 to 159 atoms): 1,074 to 1,122 s each on 16 vCPUs (AMD EPYC).", "relaxations with a learned potential, and not DFT, 3 runs (145 to 155 atoms): 44 to 55 s each on one shared H100.", "checks of the proposed structures with the learned potential PET-MAD and D3(BJ), 3 runs (155 to 159 atoms): 117 to 710 s each on 8 vCPUs (AMD EPYC).", "r²SCAN+rVV10 relaxation in VASP, with the learned potential PET-MAD choosing the steps (112 atoms): 765 s on 16 vCPUs (AMD EPYC).", "r²SCAN+rVV10 single point in VASP, after a rough start in RPBE, 20 runs (112 to 155 atoms): 283 to 1,825 s each on 32 vCPUs (AMD EPYC, Intel Xeon).", "r²SCAN+rVV10 relaxation of a molecule in VASP, with the learned potential PET-MAD choosing the steps, 6 runs (6 to 47 atoms): 101 to 4,562 s each on 8 vCPUs (AMD EPYC, Intel Xeon).", "r²SCAN+rVV10 single point of a molecule in VASP, after a rough start in RPBE, 4 runs (6 to 47 atoms): 118 to 547 s each on 8 vCPUs (AMD EPYC, Intel Xeon).", "r²SCAN+rVV10 relaxation in VASP, with the learned potential PET-MAD choosing the steps, 16 runs (145 to 155 atoms): 487 to 2,491 s each on 32 vCPUs (AMD EPYC, Intel Xeon).", "search for the step's paths with the learned potential PET-MAD and D3(BJ) (155 atoms): 11,046 s on 16 vCPUs (AMD EPYC).", "searches for saddles and their ends with a learned potential, and not DFT, 3 runs (155 atoms): 32 to 441 s each on one shared H100.", "turning groups about their bonds, with no energies: 5 s on 4 vCPUs (AMD EPYC).", "r²SCAN+rVV10 search for saddles and their ends in VASP, with the learned potential PET-MAD choosing the steps (155 atoms): 39,003 s on 32 vCPUs (AMD EPYC).", "rev-vdW-DF2 single point in VASP, after a rough start in RPBE, 6 runs (145 to 155 atoms): 678 to 1,045 s each on 16 vCPUs (AMD EPYC, Intel Xeon).", "RPBE single point in VASP, after a rough start in RPBE, 6 runs (145 to 155 atoms): 496 to 739 s each on 16 vCPUs (AMD EPYC, Intel Xeon).", "HSE06-D3(BJ) single point in VASP, after a rough start in RPBE, 6 runs (145 to 155 atoms): 2,090 to 3,733 s each on 32 vCPUs (AMD EPYC, Intel Xeon).", "rev-vdW-DF2 single point of a molecule in VASP, after a rough start in RPBE, 2 runs (6 to 10 atoms): 43 to 63 s each on 8 vCPUs (AMD EPYC).", "RPBE single point of a molecule in VASP, after a rough start in RPBE, 2 runs (6 to 10 atoms): 24 to 35 s each on 8 vCPUs (AMD EPYC).", "HSE06-D3(BJ) single point of a molecule in VASP, after a rough start in RPBE, 2 runs (6 to 10 atoms): 32 to 35 s each on 8 vCPUs (AMD EPYC).", "r²SCAN+rVV10 force constants by finite differences in VASP, 5 runs (145 to 155 atoms): 4,796 to 18,622 s each on 32 vCPUs (AMD EPYC, Intel Xeon).", "r²SCAN+rVV10 force constants by finite differences in VASP, 2 runs (6 to 10 atoms): 969 to 2,690 s each on 8 vCPUs (AMD EPYC)."]}